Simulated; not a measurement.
{"formula": "TlIn2PuCl6", "space_group": "P2_1/c", "property": "electric field gradients and quadrupole couplings", "method": {"name": "r²SCAN+U (U = 1 eV on Pu)", "program": "dft", "known_error": "In our tests on 74 crystals, none a known magnet or with a U, 83 quadrupole couplings lay typically 10% from the measured ones, but small ones can be far off, and in four salts with nearly degenerate d orbitals Fe's Mössbauer splittings were mostly 1.6 to 3 times too large."}, "notes": ["The gradients are for atoms at rest. Vzz is the tensor's principal value of largest size. A coupling is the size of eQVzz/h, for the isotope's tabulated quadrupole moment Q (Stone, IAEA, INDC(NDS)-0833, 2021). A site's number counts its element's sites in the structure's order.", "Spin–orbit coupling is left out, which can move the gradients at and beside Tl, In and Pu. In our tests it moved some heavy elements' by next to nothing, and Bi's in Bi₂Se₃ by over half.", "We haven't compared a gradient at Tl with measurement, so the known error doesn't cover it.", "The gradients are those of the magnetic state, whose order, uneven filling of the orbitals or slight distortion can give a site a gradient or an asymmetry that the structure's symmetry forbids. Where it makes a site's atoms differ, the largest is given. An NQR line leaves out the hyperfine field of that order, which would split it.", "The remaining notes are on the crystal's structure and ground state.", "With spin–orbit coupling a gap in r²SCAN+U is usually too narrow, so it needn't be nearer the real one than the gap without.", "r²SCAN+U can choose the wrong magnetic order, or give one to a crystal that really has none."], "caution": "Some of these results are doubtful; see the notes after them.", "structure": {"cell": {"a": 7.306, "b": 8.47, "c": 12.264, "beta": 120.65}, "sites": [["Tl", "2a", 0, 0, 0], ["In", "4e", 0.1997, 0.0735, 0.7321], ["Pu", "2d", 0.5, 0, 0.5], ["Cl", "4e", 0.1439, 0.1533, 0.4653], ["Cl", "4e", 0.2518, 0.7347, 0.4122], ["Cl", "4e", 0.4203, 0.0769, 0.2637]], "relaxed_in": "r²SCAN+U (U = 1 eV on Pu)", "starting_structure": "a calculated one from the Alexandria database"}, "values": {"sites": {"Tl": {"Vzz_1e21_V_per_m2": 5.67, "asymmetry": 0.91}, "In": {"Vzz_1e21_V_per_m2": -1.23, "asymmetry": 0.52, "isotope": "115In", "quadrupole_coupling_size_MHz": 23.0, "highest_NQR_line_MHz": 3.75}, "Pu": {"Vzz_1e21_V_per_m2": null}, "Cl1": {"Vzz_1e21_V_per_m2": 2.11, "asymmetry": 0.98, "isotope": "35Cl", "quadrupole_coupling_size_MHz": 4.18, "highest_NQR_line_MHz": 2.4}, "Cl2": {"Vzz_1e21_V_per_m2": 2.89, "asymmetry": 0.57, "Vzz_axis": "towards a neighbouring Pu", "isotope": "35Cl", "quadrupole_coupling_size_MHz": 5.72, "highest_NQR_line_MHz": 3.01}, "Cl3": {"Vzz_1e21_V_per_m2": -3.45, "asymmetry": 0.07, "Vzz_axis": "at 80° to its shortest bond (to Pu)", "isotope": "35Cl", "quadrupole_coupling_size_MHz": 6.82, "highest_NQR_line_MHz": 3.42}}}, "ground_state": {"method": "r²SCAN+U", "program": "dft", "energy_above_hull_meV_per_atom": 38, "magnetic_order": "ferromagnetic", "kind_of_order_is_decided_in_this_method": false}, "notes_on_the_results": {"notes": ["In 10²¹ V/m², Vzz comes out as +8.86 (asymmetry 0.35) at Pu. That isn't given as a value, since the f shell may be partly filled, and this calculation can't be relied on for which of its orbitals are filled.", "By Löwdin's projections, Cl1's p orbital along the axis of Vzz holds 1.77 electrons, and the two across it 1.81 each on average; Cl2's p orbital along the axis of Vzz holds 1.77 electrons, and the two across it 1.83 each on average; Cl3's p orbital along the axis of Vzz holds 1.85 electrons, and the two across it 1.78 each on average. These counts move charge from anions to cations, so they compare only between sites with like neighbours, and to about 0.03 electron. In our tests an imbalance of under 0.2 electron followed the gradient poorly.", "Where the asymmetry is near 1, Vzz's sign and axis say little.", "The remaining notes are on the crystal's structure and ground state.", "The ground state's moments on plutonium are the spins alone, without the orbital moments that spin–orbit coupling brings. The real moments on plutonium, and their order, may be quite different, or they may vanish.", "The magnetic order is undecided, since the lowest states are too close to rank with confidence. The spins lie 7.3 Å or more apart and hardly couple, so they would be paramagnetic at all but the lowest temperatures.", "The gap depends on the order: in r²SCAN+U and on the same k-points, another state, with opposed spins and no net moment, has a gap that is 0.05 eV wider.", "The electrons with a U may settle in several states, and this is the lowest that a search found in this cell."]}, "run_times": {"this_property": ["r²SCAN+U single point with electric field gradients (20 atoms, 72 k-points, spin-polarised): 94 s on 16 vCPUs (Intel Xeon).", "r²SCAN+U single point (20 atoms, 72 k-points, spin-polarised): 2.2 min on 16 vCPUs (Intel Xeon).", "Together these used 60 vCPU-minutes."]}}